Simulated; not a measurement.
{"formula": "C4H7O3N", "space_group": "Pc", "property": "relaxed structure and formation energy", "method": {"name": "r²SCAN+rVV10", "program": "dft", "known_error": "On molecular and organic crystals with hydrogen in our tests, none with a Hubbard U, it put 14 formation energies 0.1 eV per atom below their measured enthalpies, and made volumes 5% too small, on average. Its competing phases and elements may have used any of our builds. Put on one zero, their energies agreed within 0.13 meV per atom in nine of ten, but about one magnetic run in fifty ended in another state."}, "notes": ["A learned potential took the relaxation's first steps, and DFT finished it. No distortion of lower symmetry was looked for, except any that an order of spins or orbitals brings, so the crystal may be unstable against one.", "The hull is built from a list of measured and predicted phases of these elements, in the same method. Most of those were relaxed by a learned potential and then loosely by DFT, which in a few left the potential's cell as it was.", "The formation energy leaves out zero-point energy, which matters with so much hydrogen, and in our tests those of compounds rich in N–H bonds lay 0.06 to 0.19 eV per atom below their measured enthalpies.", "The cohesive energy is relative to free atoms, and not to free molecules.", "An organic compound can lie far above the hull and still keep, since its bonds change only over high barriers.", "A label such as C1 counts that element's sites, in the structure's order.", "The formation energy is relative to graphite, H₂ molecules, O₂ molecules and N₂ molecules.", "Our list of phases has no other structure of this formula, so none was compared.", "In a crystal of molecules, the gap in r²SCAN+rVV10 was typically 35 to 45% narrower than by G₀W₀ in our tests."], "structure": {"cell": {"a": 5.614, "b": 5.093, "c": 9.386, "beta": 91.35}, "sites": [["C", "2a", 0, 0.0358, 0], ["C", "2a", 0.1787, 0.1785, 0.4769], ["C", "2a", 0.3482, 0.2265, 0.6021], ["C", "2a", 0.5084, 0.4552, 0.5728], ["H", "2a", 0.0796, 0.3585, 0.4518], ["H", "2a", 0.2524, 0.2734, 0.6993], ["H", "2a", 0.2772, 0.1329, 0.3809], ["H", "2a", 0.457, 0.0536, 0.6264], ["H", "2a", 0.7349, 0.236, 0.8978], ["H", "2a", 0.7976, 0.3715, 0.1373], ["H", "2a", 0.9115, 0.0387, 0.7881], ["O", "2a", 0.4654, 0.3831, 0.9793], ["O", "2a", 0.6987, 0.4653, 0.6581], ["O", "2a", 0.9674, 0.132, 0.1212], ["N", "2a", 0.876, 0.1131, 0.886]], "relaxed_in": "r²SCAN+rVV10", "before_relaxation": {"source": "a measured one from the Crystallography Open Database", "space_group": "Pc", "cell": {"a": 5.661, "b": 5.143, "c": 9.544, "beta": 93.25}, "sites": [["C", "2a", 0, 0.0324, 0], ["C", "2a", 0.1754, 0.1836, 0.4782], ["C", "2a", 0.347, 0.2347, 0.602], ["C", "2a", 0.5067, 0.4603, 0.5722], ["H", "2a", 0.0884, 0.3424, 0.4563], ["H", "2a", 0.26, 0.2729, 0.6842], ["H", "2a", 0.2648, 0.1408, 0.3976], ["H", "2a", 0.4419, 0.0805, 0.6216], ["H", "2a", 0.7582, 0.23, 0.889], ["H", "2a", 0.7782, 0.378, 0.138], ["H", "2a", 0.9122, 0.052, 0.8042], ["O", "2a", 0.469, 0.3917, 0.9756], ["O", "2a", 0.6917, 0.4797, 0.6624], ["O", "2a", 0.9684, 0.1224, 0.1189], ["N", "2a", 0.8793, 0.1141, 0.8856]]}}, "values": {"formation_energy_eV_per_atom": -0.593, "energy_above_hull_meV_per_atom": 105, "cohesive_energy_eV_per_atom": 4.63, "band_gap_eV": 5.36, "gap_is_direct": false, "least_direct_gap_eV": 5.52, "density_g_per_cm3": 1.45, "volume_Å3_per_atom": 8.94, "magnetic_order": "none", "dimensions_of_bonding": 0, "is_polar": true, "nearest_neighbours_Å": {"H–N": 1.02, "H–O": 1.02, "C–H": 1.09, "C–O": 1.22}, "neighbours": {"C1": "1 O at 1.26 Å, 1 N at 1.32 Å (O–C–N 122°) and 1 C at 1.50 Å", "C2 and C3": "2 H at 1.09 to 1.10 Å (105 to 107° apart) and 2 C at 1.50 to 1.51 Å (C–C–C 111 to 115°)", "C4": "2 O at 1.22 and 1.32 Å (123° apart) and 1 C at 1.50 Å", "H1, H2, H3 and H4": "1 C at 1.09 to 1.10 Å", "H5 and H7": "1 N at 1.02 Å, facing 1 O at 1.83 to 1.87 Å (N–H···O 159 to 173°)", "H6": "1 O at 1.02 Å, facing 1 O at 1.56 Å (O–H···O 173°)", "O1 and O3": "1 C at 1.22 to 1.26 Å", "O2": "1 H at 1.02 Å and 1 C at 1.32 Å", "N": "2 H at 1.02 Å (120° apart) and 1 C at 1.32 Å"}, "lowest_mixture_of_other_formulas": [{"formula": "(NH4)2CO3·H2O", "space_group": "Pnma", "share_of_atoms": 0.567, "formation_energy_eV_per_atom": -0.855, "structure_is_from": "OQMD"}, {"formula": "C", "share_of_atoms": 0.233}, {"formula": "H2O", "space_group": "R-3", "share_of_atoms": 0.2, "formation_energy_eV_per_atom": -1.067, "structure_is_from": "the Materials Project"}], "energy_above_that_mixture_meV_per_atom": 105}, "measured": ["Measured at 120 K: a = 5.661 Å, b = 5.143 Å, c = 9.544 Å and β = 93.25° (Crystal Growth & Design, 2014; COD 4511617). The relaxed volume is 3.3% smaller. In the measured cell, the relaxed fractional coordinates put every atom but H within 0.10 Å of its measured place, and every H within 0.19 Å. A measured place of H is often rough, above all where it was found with X-rays, which hardly see H and put it too near the atom that it is bonded to.", "Measured: volume 9.25 Å³/atom (120 K, diffraction)."], "notes_on_the_results": {"notes": ["The strongest bonds, judged by their lengths, form separate C₄H₇O₃N groups, and the shortest contact between those is H–O at 1.56 Å. Between atoms other than H it is O–O at 2.57 Å.", "No moments survive from a start with parallel spins.", "The band gap is indirect, from a point near k = (0.04, 0, 0.28) to the zone-boundary point k = (0, 0.5, 0). The least direct gap lies at a point near k = (0.2, 0.47, −0.03). Here k is in the reciprocal axes of the conventional cell."]}, "run_times": {"relaxation_and_ground_state": ["The learned potential PET-MAD, first guess at the structure, which DFT may not use (30 atoms): 24 s on 4 vCPUs (AMD EPYC).", "r²SCAN+rVV10 single point (30 atoms, 36 k-points, spin-polarised): 11 s on 16 vCPUs (AMD EPYC).", "r²SCAN+rVV10 relaxation, 2 runs (30 atoms): 16 s (150 k-points, 2 steps) and 24 s (36 k-points, 14 steps) on 16 vCPUs (AMD EPYC).", "r²SCAN+rVV10 single point with band energies, 3 runs (30 atoms, 36 k-points): from 7 s (bands at 15 k-points) to 16 s (bands at 91 k-points) on 16 vCPUs (AMD EPYC), summing to 31 s.", "Together these used 23 vCPU-minutes."]}}